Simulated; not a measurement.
{"formula": "AuI", "space_group": "Cmme", "property": "Bader charges", "method": {"name": "r²SCAN+rVV10, with Bader's analysis of the density", "program": "our DFT code", "known_error": "In our tests on over 100 crystals, our DFT code's and VASP's mean charges of an element differed by 0.01 e in the median, and by about 0.3 e at most, in perchlorates, where our DFT code's match a calculation with all the electrons."}, "notes": ["A Bader charge is not an oxidation state: in a salt it's usually smaller, and in an alloy it also counts how the atoms share the space.", "Our own script averages the atoms' charges, and gives any maximum of the density on a bond between two like atoms of a non-metal or metalloid to those atoms.", "The values leave out spin–orbit coupling.", "The remaining notes are on the crystal's structure and ground state.", "In our tests on compounds of Rh, Ir, Pd, Pt or Au with oxygen or a halogen, the gap in r²SCAN+rVV10 was typically 30 to 50% narrower than HSE06's, which may itself be too wide.", "With spin–orbit coupling a gap in r²SCAN+rVV10 is usually too narrow, so it needn't be nearer the real one than the gap without."], "caution": "The crystal's structure or ground state is in some doubt; see the notes after the results.", "structure": {"cell": {"a": 5.789, "b": 6.155, "c": 7.219}, "sites": [["Au", "4e", 0.25, 0.25, 0], ["I", "4g", 0, 0.25, 0.3048]], "relaxed_in": "r²SCAN+rVV10", "starting_structure": "a calculated one from the Alexandria database"}, "values": {"mean_charges_e": {"Au": 0.05, "I": -0.05}, "mean_basin_volumes_Å3": {"Au": 24.0, "I": 40.3}}, "ground_state": {"method": "r²SCAN+rVV10", "program": "our DFT code", "energy_above_hull_meV_per_atom": 6, "magnetic_order": "none"}, "notes_on_the_results": {"notes": ["The remaining notes are on the crystal's structure and ground state.", "The crystal's relaxation moved far from the starting structure.", "The crystal's relaxation began in space group C2/m with 4 atoms in the primitive cell, and ended within 0.03 Å of the higher symmetry of space group Cmme."]}, "run_times": {"this_property": ["Our DFT code, r²SCAN+rVV10 single point with Bader charges (4 atoms, 300 k-points): 15 s on 4 vCPUs (Intel Xeon)."]}}